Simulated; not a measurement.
{"material": "amorphous Mg₀.₉Hf₀.₁O₁.₁ on Ge", "family": "amorphous insulators on silicon, germanium and other cubic channels", "design": {"channel": "Ge", "host": "Mg", "guest": "Hf", "share": 0.1, "nitrogen": 0}, "what": "one periodic stack of amorphous Mg₀.₉Hf₀.₁O₁.₁ and Ge(001), with two interfaces", "formula": "Hf7Mg66Ge88O96", "method": "A stack is periodic, with two abrupt interfaces on Ge(001), and has no native oxide, interlayer, hydrogen or fixed charge. The insulator has just enough extra anions to take the electrons of the faces' cut bonds. The insulator was melted and quenched between the faces by the learned potential PET-MAD, with every mass set to 25 u, under restraints that keep the channel whole, its back bonds free of anions, the anions apart and the film unpolarised. Then r²SCAN relaxed it for up to about eight steps at one k-point, with the channel's inner planes held, and lined up the two sides by the potentials at their atoms. The insulator's edges are medians over 6 cells of the glass alone, which PET-MAD quenched and r²SCAN relaxed. They are from PBE0 with 1/ε∞ of exact exchange, in one snapshot of PET-MAD's zero-point and 300 K vibrations. The channel's edges are HSE06's at r²SCAN's lattice, with the valence edge raised as spin–orbit coupling raises r²SCAN's. The code is our DFT code, but for the channel's lattice and spin–orbit shift and the glass's ε∞, which are VASP's.", "check_against_measurements": {"summary": "This method failed its check, against internal photoemission from one group on 12 channels and photoemission from seven groups on silicon. Between channels, a change in the insulator's conduction edge over the channel's valence edge was 0.68 eV off (root mean square), where 0.5 was allowed and predicting no change gives 0.70. A change of insulator was 0.69 eV off for electrons, against 0.64, and 0.87 for holes, against 0.92. Without silica, both were about twice as far off as predicting no change. Against internal photoemission, the conduction edges of insulators other than silica lay 0.5 eV too low on silicon, on average, and 0.5 eV too high on germanium. Barriers for holes were 0.7 eV too high on average, and Al₂O₃'s and HfO₂'s on silicon 0.9 to 2.3 eV too high. Nine of the alloy channels weren't compared, SiGe among them. The channel's gap, which the barrier for electrons subtracts, is unchecked, as are the density, the permittivity and the bonds.", "properties": {}}, "caveats": ["The potential feels no long-range field, and it sets where the ions near the interface end up, and so the interface's dipole. Melting eight pairs again in r²SCAN moved their mean barriers by up to 0.7 eV, and the standard errors leave that out.", "A stack has a gap if r²SCAN gives it over 0.3 eV at its one k-point. The others are averaged in, and the mean is unsound if they are the majority.", "By our own rule, a cell is partly crystallised if its cations' strongest Bragg peak is over half a perfect crystal's. Glassy ones have 0.15 to 0.4 of it, and some lie between.", "The hybrid's gaps of these glasses can miss those of real films by about 2 eV either way. Silica's is 9.9 eV against a measured 8.9 (Afanas'ev and Stesmans, 2000)."], "this_stack": {"electron_barrier_ev": 2.676, "hole_barrier_ev": 2.561, "r2scan_gap_at_one_k_point_ev": 0.212}, "mean_of_all_stacks": {"electron_barrier_ev": 2.441, "hole_barrier_ev": 2.795, "percent_with_a_gap": 90.0}, "partly_crystallised": false, "strongest_bragg_peak_of_the_cations": 0.211, "mean_atom_of_the_channel_faces": {"bonds_to_insulator_anions": 1.938, "bonds_to_insulator_cations": 0.188, "bonds_along_the_face": 0.125, "share_with_under_four_bonds": 0.0}, "largest_force_left_ev_angstrom": 0.113, "quench_ps": 14.7, "structure_from_learned_potential": {"lattice_angstrom": [[11.361, 0.0, 0.0], [0.0, 11.361, 0.0], [0.0, 0.0, 31.809]], "sites_fractional": [["Ge", 0.0107, 0.995, 0.4585], ["Ge", 0.2774, 0.2855, 0.4522], ["Ge", 0.0369, 0.524, 0.452], ["Ge", 0.2419, 0.7357, 0.4315], ["Ge", 0.5271, 0.0309, 0.4504], ["Ge", 0.7535, 0.2412, 0.4537], ["Ge", 0.5145, 0.4966, 0.4521], ["Ge", 0.7454, 0.726, 0.4394], ["Ge", 0.131, 0.3772, 0.4052], ["Ge", 0.3763, 0.1326, 0.4064], ["Ge", 0.1093, 0.8752, 0.4006], ["Ge", 0.3926, 0.6152, 0.4003], ["Ge", 0.6349, 0.3729, 0.4056], ["Ge", 0.8871, 0.1237, 0.4086], ["Ge", 0.6311, 0.8824, 0.404], ["Ge", 0.8909, 0.615, 0.4009], ["Ge", 0.003, 0.2514, 0.3605], ["Ge", 0.2495, 0.0026, 0.3604], ["Ge", 0.9964, 0.7485, 0.3551], ["Ge", 0.2536, 0.4997, 0.3576], ["Ge", 0.503, 0.252, 0.3595], ["Ge", 0.7583, 0.0053, 0.3597], ["Ge", 0.5051, 0.7554, 0.3582], ["Ge", 0.754, 0.4969, 0.3585], ["Ge", 0.125, 0.125, 0.3125], ["Ge", 0.375, 0.375, 0.3125], ["Ge", 0.125, 0.625, 0.3125], ["Ge", 0.375, 0.875, 0.3125], ["Ge", 0.625, 0.125, 0.3125], ["Ge", 0.875, 0.375, 0.3125], ["Ge", 0.625, 0.625, 0.3125], ["Ge", 0.875, 0.875, 0.3125], ["Ge", 0.0, 0.0, 0.2679], ["Ge", 0.25, 0.25, 0.2679], ["Ge", 0.0, 0.5, 0.2679], ["Ge", 0.25, 0.75, 0.2679], ["Ge", 0.5, 0.0, 0.2679], ["Ge", 0.75, 0.25, 0.2679], ["Ge", 0.5, 0.5, 0.2679], ["Ge", 0.75, 0.75, 0.2679], ["Ge", 0.125, 0.375, 0.2232], ["Ge", 0.375, 0.125, 0.2232], ["Ge", 0.125, 0.875, 0.2232], ["Ge", 0.375, 0.625, 0.2232], ["Ge", 0.625, 0.375, 0.2232], ["Ge", 0.875, 0.125, 0.2232], ["Ge", 0.625, 0.875, 0.2232], ["Ge", 0.875, 0.625, 0.2232], ["Ge", 0.0, 0.25, 0.1786], ["Ge", 0.25, 0.0, 0.1786], ["Ge", 0.0, 0.75, 0.1786], ["Ge", 0.25, 0.5, 0.1786], ["Ge", 0.5, 0.25, 0.1786], ["Ge", 0.75, 0.0, 0.1786], ["Ge", 0.5, 0.75, 0.1786], ["Ge", 0.75, 0.5, 0.1786], ["Ge", 0.125, 0.125, 0.1339], ["Ge", 0.375, 0.375, 0.1339], ["Ge", 0.125, 0.625, 0.1339], ["Ge", 0.375, 0.875, 0.1339], ["Ge", 0.625, 0.125, 0.1339], ["Ge", 0.875, 0.375, 0.1339], ["Ge", 0.625, 0.625, 0.1339], ["Ge", 0.875, 0.875, 0.1339], ["Ge", 0.9997, 0.0018, 0.0902], ["Ge", 0.2506, 0.2534, 0.0868], ["Ge", 0.9981, 0.508, 0.0897], ["Ge", 0.2564, 0.746, 0.0899], ["Ge", 0.4941, 0.0061, 0.0907], ["Ge", 0.7533, 0.2468, 0.0906], ["Ge", 0.4968, 0.5039, 0.0872], ["Ge", 0.7519, 0.748, 0.0887], ["Ge", 0.1268, 0.39, 0.0451], ["Ge", 0.3807, 0.1297, 0.0422], ["Ge", 0.1326, 0.8779, 0.0508], ["Ge", 0.3755, 0.6302, 0.0402], ["Ge", 0.6332, 0.3785, 0.0477], ["Ge", 0.889, 0.1361, 0.0443], ["Ge", 0.617, 0.8751, 0.0511], ["Ge", 0.876, 0.6273, 0.0411], ["Ge", 0.9669, 0.3114, 0.0027], ["Ge", 0.2274, 0.0199, 0.004], ["Ge", 0.0293, 0.7458, 0.0029], ["Ge", 0.2308, 0.526, 0.994], ["Ge", 0.5332, 0.2397, 0.0012], ["Ge", 0.7406, 0.0086, 0.012], ["Ge", 0.5159, 0.7526, 0.9996], ["Ge", 0.7942, 0.4517, 0.0046], ["Mg", 0.8883, 0.2088, 0.6163], ["Hf", 0.3846, 0.9505, 0.8255], ["Mg", 0.4366, 0.6497, 0.5798], ["O", 0.1019, 0.1294, 0.8976], ["O", 0.8723, 0.6559, 0.9194], ["Mg", 0.1849, 0.8643, 0.7593], ["Hf", 0.2649, 0.6011, 0.6683], ["Mg", 0.5233, 0.4978, 0.7538], ["O", 0.9536, 0.8479, 0.6803], ["O", 0.8132, 0.3744, 0.6117], ["O", 0.5735, 0.5364, 0.8988], ["O", 0.4169, 0.3728, 0.7754], ["O", 0.373, 0.1358, 0.8098], ["Mg", 0.2543, 0.6921, 0.5171], ["Mg", 0.7966, 0.3662, 0.8153], ["O", 0.1403, 0.2372, 0.7493], ["Hf", 0.7273, 0.6818, 0.6014], ["Mg", 0.9397, 0.1175, 0.8723], ["Mg", 0.0176, 0.5508, 0.8257], ["Mg", 0.4121, 0.3473, 0.6712], ["Mg", 0.823, 0.7162, 0.6946], ["O", 0.1686, 0.5814, 0.7944], ["O", 0.4667, 0.995, 0.5005], ["Mg", 0.9847, 0.7696, 0.624], ["O", 0.6533, 0.9563, 0.5508], ["O", 0.9798, 0.508, 0.5027], ["Hf", 0.8361, 0.9856, 0.6948], ["O", 0.758, 0.8415, 0.7332], ["O", 0.3012, 0.2695, 0.9028], ["O", 0.1933, 0.3317, 0.8331], ["Mg", 0.0498, 0.6868, 0.9093], ["O", 0.3105, 0.5524, 0.5514], ["O", 0.5807, 0.3163, 0.6569], ["Mg", 0.6806, 0.3907, 0.8967], ["Hf", 0.2317, 0.1594, 0.8537], ["O", 0.2293, 0.9389, 0.9577], ["Mg", 0.3943, 0.3896, 0.5283], ["O", 0.1584, 0.6892, 0.6264], ["O", 0.2855, 0.4644, 0.9482], ["Mg", 0.6858, 0.9955, 0.6105], ["Mg", 0.5404, 0.6558, 0.6756], ["O", 0.1751, 0.9967, 0.7213], ["O", 0.9143, 0.6553, 0.7452], ["O", 0.9537, 0.9472, 0.888], ["Mg", 0.8492, 0.8392, 0.9215], ["Mg", 0.4397, 0.4203, 0.9088], ["Mg", 0.716, 0.0998, 0.9331], ["O", 0.175, 0.7887, 0.8821], ["O", 0.2101, 0.7291, 0.7167], ["Mg", 0.6943, 0.6232, 0.933], ["O", 0.0892, 0.9094, 0.6081], ["Mg", 0.9977, 0.256, 0.7123], ["O", 0.5447, 0.9375, 0.7999], ["O", 0.6752, 0.5961, 0.7135], ["O", 0.8771, 0.7956, 0.5724], ["Mg", 0.6986, 0.4449, 0.6653], ["O", 0.7961, 0.5691, 0.5534], ["Mg", 0.6703, 0.8698, 0.8356], ["Mg", 0.6401, 0.2963, 0.5969], ["Mg", 0.076, 0.9744, 0.9302], ["O", 0.0928, 0.7206, 0.542], ["Mg", 0.3887, 0.1279, 0.5959], ["O", 0.4002, 0.7064, 0.6382], ["O", 0.9209, 0.9785, 0.508], ["O", 0.4881, 0.6363, 0.7892], ["Mg", 0.8097, 0.5052, 0.7483], ["O", 0.5086, 0.2842, 0.9499], ["Mg", 0.9271, 0.6637, 0.5276], ["O", 0.1223, 0.6353, 0.977], ["O", 0.1587, 0.6253, 0.4624], ["Mg", 0.893, 0.4238, 0.5523], ["O", 0.0289, 0.887, 0.7815], ["Hf", 0.9555, 0.4637, 0.6502], ["O", 0.0143, 0.3372, 0.9504], ["Mg", 0.0642, 0.8848, 0.8441], ["O", 0.9767, 0.1626, 0.8141], ["Mg", 0.2127, 0.4385, 0.8872], ["Mg", 0.1523, 0.1572, 0.5288], ["O", 0.5207, 0.041, 0.632], ["O", 0.6327, 0.6274, 0.4565], ["O", 0.2508, 0.1839, 0.6318], ["O", 0.5078, 0.8063, 0.7156], ["O", 0.7956, 0.1985, 0.894], ["Mg", 0.9199, 0.4727, 0.9139], ["Mg", 0.5605, 0.3107, 0.8039], ["O", 0.8021, 0.9527, 0.8098], ["O", 0.4574, 0.832, 0.9574], ["O", 0.5925, 0.7096, 0.5568], ["O", 0.3078, 0.8112, 0.7953], ["Mg", 0.4573, 0.1692, 0.9015], ["Mg", 0.1381, 0.8779, 0.6771], ["O", 0.0156, 0.2852, 0.6538], ["O", 0.8323, 0.2782, 0.4998], ["O", 0.3569, 0.8066, 0.5553], ["Mg", 0.2975, 0.9495, 0.5118], ["O", 0.8102, 0.4684, 0.865], ["O", 0.0475, 0.4495, 0.5932], ["Mg", 0.4946, 0.6303, 0.8526], ["O", 0.6377, 0.6677, 0.9875], ["Mg", 0.1647, 0.3316, 0.626], ["Mg", 0.3801, 0.7146, 0.7482], ["Mg", 0.2537, 0.8307, 0.604], ["Mg", 0.2955, 0.4596, 0.8057], ["O", 0.7101, 0.2148, 0.8034], ["O", 0.9997, 0.8287, 0.9582], ["O", 0.8062, 0.7482, 0.4903], ["O", 0.6849, 0.8195, 0.6392], ["O", 0.7649, 0.4566, 0.9504], ["O", 0.9531, 0.7143, 0.8358], ["O", 0.4392, 0.8137, 0.8689], ["Mg", 0.0772, 0.0694, 0.7677], ["O", 0.2627, 0.0532, 0.5599], ["Mg", 0.5592, 0.8784, 0.9109], ["O", 0.394, 0.3846, 0.4623], ["Mg", 0.2526, 0.6876, 0.8381], ["Hf", 0.8764, 0.7999, 0.7847], ["O", 0.5529, 0.2925, 0.8677], ["O", 0.874, 0.63, 0.6415], ["Mg", 0.8294, 0.1077, 0.7846], ["O", 0.9407, 0.4291, 0.7883], ["Mg", 0.1416, 0.0708, 0.6047], ["O", 0.6471, 0.1294, 0.991], ["Mg", 0.5174, 0.859, 0.5392], ["Mg", 0.5982, 0.1213, 0.5358], ["O", 0.6746, 0.0583, 0.7112], ["O", 0.7242, 0.7194, 0.8095], ["Mg", 0.2817, 0.0852, 0.6831], ["Mg", 0.6629, 0.5987, 0.5162], ["O", 0.9228, 0.1022, 0.7305], ["O", 0.6695, 0.4394, 0.7812], ["O", 0.0161, 0.1614, 0.5695], ["Mg", 0.5609, 0.1527, 0.6799], ["O", 0.2954, 0.933, 0.6519], ["O", 0.4913, 0.2469, 0.5635], ["Mg", 0.8714, 0.1392, 0.5348], ["O", 0.0672, 0.5253, 0.8853], ["Mg", 0.7865, 0.8789, 0.528], ["O", 0.2923, 0.4411, 0.6429], ["O", 0.6408, 0.1332, 0.4737], ["Mg", 0.6035, 0.9357, 0.7425], ["Mg", 0.6655, 0.1541, 0.856], ["O", 0.7377, 0.1662, 0.5735], ["Mg", 0.8013, 0.6491, 0.8596], ["O", 0.4107, 0.5631, 0.708], ["O", 0.4024, 0.1949, 0.7049], ["O", 0.1307, 0.1339, 0.9897], ["O", 0.8502, 0.4119, 0.6979], ["Mg", 0.0573, 0.3075, 0.7971], ["O", 0.6212, 0.567, 0.6291], ["O", 0.5361, 0.4858, 0.508], ["O", 0.1877, 0.0076, 0.8208], ["O", 0.5917, 0.0445, 0.896], ["Mg", 0.0266, 0.8821, 0.5515], ["Mg", 0.4605, 0.8815, 0.6571], ["Mg", 0.0839, 0.6123, 0.7395], ["O", 0.1396, 0.0288, 0.4876], ["Mg", 0.1585, 0.2357, 0.9408], ["Mg", 0.1504, 0.5769, 0.5766], ["O", 0.8306, 0.0583, 0.6402], ["O", 0.243, 0.2827, 0.5064], ["O", 0.7768, 0.9582, 0.9617], ["O", 0.6958, 0.7892, 0.8923], ["Mg", 0.3166, 0.8619, 0.9132], ["O", 0.3017, 0.809, 0.4749], ["Mg", 0.3244, 0.231, 0.7593], ["O", 0.3471, 0.0325, 0.8836], ["O", 0.0955, 0.5212, 0.6865], ["O", 0.3406, 0.5371, 0.8605], ["Mg", 0.6272, 0.7065, 0.7595]]}, "structure_after_r2scan": {"lattice_angstrom": [[11.361, 0.0, 0.0], [0.0, 11.361, 0.0], [0.0, 0.0, 31.809]], "sites_fractional": [["Ge", 0.9999, 0.009, 0.4538], ["Ge", 0.2677, 0.28, 0.4508], ["Ge", 0.0278, 0.5196, 0.4497], ["Ge", 0.2293, 0.7359, 0.4322], ["Ge", 0.5203, 0.0254, 0.4498], ["Ge", 0.7421, 0.2355, 0.4502], ["Ge", 0.506, 0.4903, 0.4487], ["Ge", 0.7408, 0.7209, 0.4379], ["Ge", 0.124, 0.3727, 0.4038], ["Ge", 0.3713, 0.1285, 0.4059], ["Ge", 0.104, 0.8792, 0.4], ["Ge", 0.3841, 0.6189, 0.4005], ["Ge", 0.6296, 0.3708, 0.4029], ["Ge", 0.8724, 0.1211, 0.4039], ["Ge", 0.6264, 0.8785, 0.4038], ["Ge", 0.8861, 0.6143, 0.3986], ["Ge", 0.9983, 0.2482, 0.3594], ["Ge", 0.2472, 0.0012, 0.3599], ["Ge", 0.9957, 0.7481, 0.3551], ["Ge", 0.2502, 0.4974, 0.3583], ["Ge", 0.4991, 0.2481, 0.3591], ["Ge", 0.7505, 0.9993, 0.3581], ["Ge", 0.5018, 0.7524, 0.3581], ["Ge", 0.751, 0.4946, 0.3574], ["Ge", 0.125, 0.125, 0.3125], ["Ge", 0.375, 0.375, 0.3125], ["Ge", 0.125, 0.625, 0.3125], ["Ge", 0.375, 0.875, 0.3125], ["Ge", 0.625, 0.125, 0.3125], ["Ge", 0.875, 0.375, 0.3125], ["Ge", 0.625, 0.625, 0.3125], ["Ge", 0.875, 0.875, 0.3125], ["Ge", 0.0, 0.0, 0.2679], ["Ge", 0.25, 0.25, 0.2679], ["Ge", 0.0, 0.5, 0.2679], ["Ge", 0.25, 0.75, 0.2679], ["Ge", 0.5, 0.0, 0.2679], ["Ge", 0.75, 0.25, 0.2679], ["Ge", 0.5, 0.5, 0.2679], ["Ge", 0.75, 0.75, 0.2679], ["Ge", 0.125, 0.375, 0.2232], ["Ge", 0.375, 0.125, 0.2232], ["Ge", 0.125, 0.875, 0.2232], ["Ge", 0.375, 0.625, 0.2232], ["Ge", 0.625, 0.375, 0.2232], ["Ge", 0.875, 0.125, 0.2232], ["Ge", 0.625, 0.875, 0.2232], ["Ge", 0.875, 0.625, 0.2232], ["Ge", 0.0, 0.25, 0.1786], ["Ge", 0.25, 0.0, 0.1786], ["Ge", 0.0, 0.75, 0.1786], ["Ge", 0.25, 0.5, 0.1786], ["Ge", 0.5, 0.25, 0.1786], ["Ge", 0.75, 0.0, 0.1786], ["Ge", 0.5, 0.75, 0.1786], ["Ge", 0.75, 0.5, 0.1786], ["Ge", 0.125, 0.125, 0.1339], ["Ge", 0.375, 0.375, 0.1339], ["Ge", 0.125, 0.625, 0.1339], ["Ge", 0.375, 0.875, 0.1339], ["Ge", 0.625, 0.125, 0.1339], ["Ge", 0.875, 0.375, 0.1339], ["Ge", 0.625, 0.625, 0.1339], ["Ge", 0.875, 0.875, 0.1339], ["Ge", 0.9982, 0.0023, 0.0899], ["Ge", 0.2507, 0.2509, 0.0866], ["Ge", 0.9981, 0.5068, 0.0892], ["Ge", 0.2533, 0.7475, 0.0899], ["Ge", 0.495, 0.0049, 0.091], ["Ge", 0.7515, 0.2468, 0.0901], ["Ge", 0.4951, 0.5039, 0.0876], ["Ge", 0.7499, 0.7479, 0.0887], ["Ge", 0.1223, 0.3825, 0.044], ["Ge", 0.3777, 0.1229, 0.0412], ["Ge", 0.1262, 0.8745, 0.0492], ["Ge", 0.3692, 0.6271, 0.0402], ["Ge", 0.6268, 0.3757, 0.0469], ["Ge", 0.8848, 0.1333, 0.0426], ["Ge", 0.6128, 0.8719, 0.0499], ["Ge", 0.8695, 0.6234, 0.0403], ["Ge", 0.9589, 0.3102, 0.002], ["Ge", 0.2206, 0.0166, 0.003], ["Ge", 0.022, 0.7397, 0.002], ["Ge", 0.2238, 0.5209, 0.9938], ["Ge", 0.5287, 0.2349, 0.0005], ["Ge", 0.7355, 0.0051, 0.0111], ["Ge", 0.5077, 0.7487, 0.9993], ["Ge", 0.7861, 0.4483, 0.0039], ["Mg", 0.8734, 0.2018, 0.615], ["Hf", 0.3659, 0.9412, 0.8244], ["Mg", 0.4432, 0.6266, 0.5824], ["O", 0.0888, 0.1145, 0.8974], ["O", 0.8566, 0.6458, 0.9179], ["Mg", 0.1669, 0.8543, 0.7574], ["Hf", 0.2491, 0.5876, 0.6679], ["Mg", 0.4996, 0.4819, 0.7536], ["O", 0.9403, 0.8387, 0.677], ["O", 0.799, 0.3701, 0.6103], ["O", 0.5568, 0.5258, 0.8976], ["O", 0.3945, 0.3607, 0.7753], ["O", 0.3543, 0.1251, 0.8072], ["Mg", 0.2541, 0.6886, 0.5197], ["Mg", 0.7748, 0.3563, 0.8139], ["O", 0.1194, 0.2293, 0.7477], ["Hf", 0.7149, 0.6749, 0.5989], ["Mg", 0.9265, 0.1076, 0.8725], ["Mg", 0.997, 0.5388, 0.8251], ["Mg", 0.4005, 0.3567, 0.6728], ["Mg", 0.8163, 0.7022, 0.6942], ["O", 0.1492, 0.5686, 0.7942], ["O", 0.4662, 0.9876, 0.5002], ["Mg", 0.9772, 0.7562, 0.6231], ["O", 0.6582, 0.9543, 0.5462], ["O", 0.9674, 0.4976, 0.499], ["Hf", 0.8215, 0.9761, 0.6925], ["O", 0.7459, 0.83, 0.729], ["O", 0.287, 0.2616, 0.9026], ["O", 0.1737, 0.3198, 0.8333], ["Mg", 0.0342, 0.6771, 0.91], ["O", 0.3119, 0.5455, 0.5496], ["O", 0.5655, 0.3125, 0.6541], ["Mg", 0.664, 0.3792, 0.8967], ["Hf", 0.2175, 0.1489, 0.8532], ["O", 0.2169, 0.938, 0.956], ["Mg", 0.3886, 0.3836, 0.5267], ["O", 0.1467, 0.675, 0.625], ["O", 0.2764, 0.4644, 0.9468], ["Mg", 0.6756, 0.9941, 0.6078], ["Mg", 0.5232, 0.6417, 0.6738], ["O", 0.1607, 0.9882, 0.7192], ["O", 0.9009, 0.6427, 0.7439], ["O", 0.9355, 0.935, 0.885], ["Mg", 0.8335, 0.829, 0.9205], ["Mg", 0.423, 0.4128, 0.9103], ["Mg", 0.7042, 0.0902, 0.9321], ["O", 0.1565, 0.7863, 0.8823], ["O", 0.201, 0.714, 0.716], ["Mg", 0.6784, 0.6122, 0.9317], ["O", 0.0876, 0.8966, 0.6067], ["Mg", 0.9734, 0.2524, 0.7121], ["O", 0.5227, 0.9246, 0.7966], ["O", 0.6666, 0.5861, 0.708], ["O", 0.8722, 0.7856, 0.5703], ["Mg", 0.6831, 0.4409, 0.664], ["O", 0.7873, 0.5615, 0.5509], ["Mg", 0.6492, 0.8565, 0.8329], ["Mg", 0.6266, 0.2927, 0.5954], ["Mg", 0.0694, 0.9487, 0.9238], ["O", 0.0884, 0.7036, 0.5401], ["Mg", 0.3724, 0.1277, 0.5917], ["O", 0.3832, 0.6914, 0.6365], ["O", 0.9289, 0.9719, 0.5049], ["O", 0.471, 0.6243, 0.7862], ["Mg", 0.7942, 0.4923, 0.7467], ["O", 0.5005, 0.2784, 0.949], ["Mg", 0.9217, 0.6516, 0.5266], ["O", 0.1148, 0.629, 0.9766], ["O", 0.1495, 0.6191, 0.4588], ["Mg", 0.8837, 0.4165, 0.5533], ["O", 0.0098, 0.8794, 0.7782], ["Hf", 0.9415, 0.4537, 0.649], ["O", 0.0035, 0.3297, 0.9489], ["Mg", 0.0451, 0.875, 0.8411], ["O", 0.9614, 0.1489, 0.8134], ["Mg", 0.1956, 0.4298, 0.888], ["Mg", 0.1371, 0.1681, 0.5249], ["O", 0.5078, 0.0432, 0.623], ["O", 0.6305, 0.6184, 0.4527], ["O", 0.2327, 0.1687, 0.6278], ["O", 0.4973, 0.7884, 0.7134], ["O", 0.7815, 0.1894, 0.8925], ["Mg", 0.9034, 0.4635, 0.9126], ["Mg", 0.5391, 0.2944, 0.8027], ["O", 0.7781, 0.9397, 0.8053], ["O", 0.4457, 0.8238, 0.9564], ["O", 0.5863, 0.6986, 0.5516], ["O", 0.2873, 0.8006, 0.7948], ["Mg", 0.4436, 0.1608, 0.9017], ["Mg", 0.127, 0.8739, 0.6744], ["O", 0.999, 0.2765, 0.6526], ["O", 0.8235, 0.2673, 0.4951], ["O", 0.3547, 0.8067, 0.5555], ["Mg", 0.3062, 0.9388, 0.5159], ["O", 0.7926, 0.4588, 0.8634], ["O", 0.0323, 0.4415, 0.591], ["Mg", 0.4761, 0.6204, 0.8516], ["O", 0.6251, 0.6603, 0.9857], ["Mg", 0.1494, 0.3169, 0.6259], ["Mg", 0.3666, 0.7133, 0.7487], ["Mg", 0.2578, 0.81, 0.6074], ["Mg", 0.2745, 0.4469, 0.8065], ["O", 0.6925, 0.2017, 0.8018], ["O", 0.989, 0.8151, 0.9557], ["O", 0.8071, 0.7422, 0.4873], ["O", 0.6452, 0.8163, 0.6291], ["O", 0.7512, 0.4477, 0.9498], ["O", 0.9363, 0.7045, 0.8333], ["O", 0.4247, 0.8048, 0.8676], ["Mg", 0.061, 0.0611, 0.7661], ["O", 0.241, 0.0539, 0.5523], ["Mg", 0.5471, 0.8686, 0.9098], ["O", 0.3851, 0.3818, 0.454], ["Mg", 0.2306, 0.6772, 0.8381], ["Hf", 0.859, 0.7889, 0.7829], ["O", 0.5385, 0.2803, 0.8661], ["O", 0.8571, 0.622, 0.6394], ["Mg", 0.8158, 0.0964, 0.7851], ["O", 0.9209, 0.4155, 0.7866], ["Mg", 0.125, 0.0617, 0.5995], ["O", 0.6423, 0.1258, 0.9896], ["Mg", 0.5206, 0.8536, 0.5436], ["Mg", 0.5897, 0.1178, 0.5346], ["O", 0.6498, 0.0349, 0.701], ["O", 0.7067, 0.7066, 0.8065], ["Mg", 0.2685, 0.0762, 0.6802], ["Mg", 0.6562, 0.5866, 0.5132], ["O", 0.9006, 0.0948, 0.7286], ["O", 0.6496, 0.425, 0.7771], ["O", 0.0029, 0.1616, 0.5666], ["Mg", 0.5397, 0.1474, 0.6753], ["O", 0.2954, 0.9215, 0.652], ["O", 0.4797, 0.2451, 0.5589], ["Mg", 0.8613, 0.1334, 0.5328], ["O", 0.0511, 0.5181, 0.8843], ["Mg", 0.7895, 0.872, 0.5255], ["O", 0.273, 0.4318, 0.638], ["O", 0.6283, 0.1323, 0.4703], ["Mg", 0.5915, 0.922, 0.7406], ["Mg", 0.6505, 0.1443, 0.8554], ["O", 0.7277, 0.1661, 0.571], ["Mg", 0.7838, 0.6412, 0.8583], ["O", 0.403, 0.5292, 0.7019], ["O", 0.3839, 0.1927, 0.7014], ["O", 0.1349, 0.1412, 0.9933], ["O", 0.8371, 0.4005, 0.6962], ["Mg", 0.0387, 0.2952, 0.7971], ["O", 0.599, 0.5605, 0.6228], ["O", 0.5307, 0.4736, 0.5034], ["O", 0.1711, 0.9975, 0.8197], ["O", 0.5779, 0.0349, 0.8956], ["Mg", 0.0259, 0.863, 0.551], ["Mg", 0.4667, 0.8766, 0.6542], ["Mg", 0.0696, 0.5986, 0.7396], ["O", 0.1148, 0.0984, 0.4695], ["Mg", 0.1447, 0.2227, 0.9404], ["Mg", 0.1494, 0.5596, 0.5768], ["O", 0.8235, 0.0461, 0.6368], ["O", 0.2413, 0.29, 0.5053], ["O", 0.7654, 0.9499, 0.9606], ["O", 0.6807, 0.7779, 0.8897], ["Mg", 0.3062, 0.854, 0.9134], ["O", 0.2776, 0.8113, 0.4767], ["Mg", 0.3035, 0.2209, 0.7569], ["O", 0.334, 0.0247, 0.8822], ["O", 0.0806, 0.5107, 0.6855], ["O", 0.3215, 0.5298, 0.8593], ["Mg", 0.6126, 0.6893, 0.7562]]}, "definitions": "The barrier for holes is the channel's valence edge less the insulator's, and that for electrons is the insulator's conduction edge less the channel's. By our own rule, the glass's valence edge passes over one filled level for every 20 anions, which in oxides usually puts it 0.2 to 0.7 eV under the highest, and with nitrogen can put it further. Its conduction edge passes over up to as many empty levels that are spread over fewer than ten atoms.", "run_times": ["r²SCAN and HSE06 on the channel's crystal in our DFT code (8 atoms): 44 s on 16 vCPUs (Intel Xeon).", "melt, quench and vibrations of the glass with PET-MAD, 6 runs (126 atoms): 3,063 to 3,180 s each on 4 vCPUs (AMD EPYC).", "r²SCAN relaxation of the glass in our DFT code, 6 runs (126 atoms): 109 to 370 s each on 16 vCPUs (AMD EPYC, Intel Xeon).", "levels of the glass in our DFT code, once with HSE06 and twice with dielectric-dependent PBE0, 6 runs (126 atoms): 371 to 721 s each on 16 vCPUs (AMD EPYC).", "melt and quench of the insulator on the channel with PET-MAD, 10 runs (257 atoms): 1,273 to 5,210 s each on 16 vCPUs (AMD EPYC).", "r²SCAN relaxation of the stack in our DFT code, 10 runs (257 atoms): 260 to 1,007 s each on 16 vCPUs (AMD EPYC, Intel Xeon)."]}